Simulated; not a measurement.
{"formula": "ZrTi3Ge2", "space_group": "I4mm", "property": "magnetic ground state among collinear orders", "method": {"name": "r²SCAN", "program": "dft", "known_error": "On metals with no moment on V to Ni or in an f shell in our tests, it told rightly whether a magnet has a net moment or is an antiferromagnet in 4 of 7, gave moments to 7 of 18 that have no magnetic order, and made weak magnets' moments several times too large. Its competing phases and elements may have used one too. Put on one zero, their energies agreed within 0.13 meV per atom in nine of ten, but about one magnetic run in fifty ended in another state."}, "notes": ["The moments are spins alone, and a site's is that within a sphere whose radius is about 0.4 of its atom's shortest bond.", "A label such as Ti1 counts that element's sites, in the structure's order.", "r²SCAN can give a metal moments that are too large, or that the real one lacks, and can choose the wrong order."], "caution": "Some of these results are doubtful; see the notes after them.", "values": {"magnetic_order": "antiferromagnetic", "kind_of_order_is_decided_in_this_method": true, "net_moment_μB_per_formula_unit": 0.0, "site_moments_μB": {"Ti1": [0.04, -0.04], "Ti2": [0.72, -0.72]}, "list_of_orders": [{"order": "the ground state's order (spins opposed in none of the Ti2–Ti2 pairs at 2.67 Å and all at 7.29 Å)", "energy_meV_per_magnetic_atom": -8.5}, {"order": "spins opposed in none of the Ti2–Ti2 pairs at 2.67 Å and half at 7.29 Å", "energy_meV_per_magnetic_atom": -3.3}, {"order": "parallel spins", "energy_meV_per_magnetic_atom": 0}]}, "structure": {"cell": {"a": 3.784, "c": 14.553}, "sites": [["Zr", "2a", 0, 0, 0], ["Ti", "2a", 0, 0, 0.3554], ["Ti", "4b", 0, 0.5, 0.1812], ["Ge", "2a", 0, 0, 0.5453], ["Ge", "2a", 0, 0, 0.8134]], "relaxed_in": "r²SCAN", "starting_structure": "a calculated one, made by putting other elements into a structure from the Materials Project or the Crystallography Open Database and relaxing it with the learned potential PET-OMat"}, "ground_state": {"method": "r²SCAN", "program": "dft", "energy_above_hull_meV_per_atom": 34}, "notes_on_the_results": {"notes": ["By their coarse meshes of k-points, the list's energies can be several meV off.", "Spins are parallel out to 5.98 Å, and opposed in all of the Ti2–Ti2 pairs at 7.28 Å and in none at 7.57 Å. The spins form alternating (001) layers, 7.3 Å apart.", "This is the lowest state found from ten collinear starts. The list's distances and energies, per magnetic atom, are from rougher runs with fewer k-points, on the structure relaxed from parallel spins. With the two compared states relaxed and with the full k-points, this state lies 9.2 meV per magnetic atom below parallel spins. The list leaves out further states, from +1.2 up. The atoms that count as magnetic here are 2/3 of the Ti."]}}